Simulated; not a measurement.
{"formula": "Ba5Sr2Au4", "space_group": "C2/m", "property": "magnetic ground state among collinear orders", "method": {"name": "r²SCAN", "program": "dft", "known_error": "On metals with no moment on V to Ni or in an f shell in our tests, it told rightly whether a magnet has a net moment or is an antiferromagnet in 4 of 7, gave moments to 7 of 18 that have no magnetic order, and made weak magnets' moments several times too large. Its competing phases and elements may have used any of our builds. Put on one zero, their energies agreed within 0.13 meV per atom in nine of ten, but about one magnetic run in fifty ended in another state."}, "notes": ["The moments are spins alone, and a site's is that within a sphere whose radius is about 0.4 of its atom's shortest bond.", "A label such as Ba1 counts that element's sites, in the structure's order.", "The values with spin–orbit coupling rest on a further run, with no atom moved and the spins started along c. All the others leave it out.", "The polarisation is averaged over about 0.1 eV."], "caution": "Some of these results are doubtful; see the notes after them.", "structure": {"cell": {"a": 19.601, "b": 4.675, "c": 11.624, "beta": 124.88}, "sites": [["Ba", "2a", 0, 0, 0], ["Ba", "4i", 0.2516, 0, 0.1627], ["Ba", "4i", 0.3527, 0, 0.627], ["Sr", "4i", 0.0418, 0, 0.6931], ["Au", "4i", 0.1577, 0, 0.5792], ["Au", "4i", 0.4045, 0, 0.0829]], "relaxed_in": "r²SCAN", "starting_structure": "a calculated one from the Alexandria database"}, "values": {"magnetic_order": "ferromagnetic", "kind_of_order_is_decided_in_this_method": false, "net_moment_μB_per_formula_unit": 0.35, "magnetisation_T": 0.009, "site_moments_μB": {"Ba1": 0.07}, "spin_polarisation_at_fermi_level_percent": 6, "with_spin_orbit": {"net_spin_moment_μB_per_formula_unit": 0.39}, "without_it_on_the_same_k_points": {"net_spin_moment_μB_per_formula_unit": 0.42}, "list_of_orders": [{"order": "parallel spins", "energy_meV_per_magnetic_atom": 0}, {"order": "no moments", "energy_meV_per_magnetic_atom": 25}]}, "ground_state": {"method": "r²SCAN", "program": "dft", "energy_above_hull_meV_per_atom": 28}, "notes_on_the_results": {"notes": ["By their coarse meshes of k-points, the list's energies can be several meV off.", "The magnetic order is undecided, since no order with opposed spins was tried. The values are for parallel spins. DFT often gives a metal weak moments that the real one lacks, so this one's may not be real.", "This is the lowest state found from two collinear starts. The list's distances and energies, per magnetic atom, are from rougher runs with fewer k-points, on the structure relaxed from parallel spins. With the two compared states relaxed and with the full k-points, the best other state lies 25 meV per magnetic atom higher. Most of the moment lies outside the spheres of the atoms that count as magnetic, so these energies aren't couplings between those atoms' spins. The atoms that count as magnetic here are 1/5 of the Ba."]}}